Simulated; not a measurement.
{"formula": "In2AlN3", "space_group": "Cmc2_1", "property": "doping limits", "method": {"name": "r²SCAN supercells of the charged native defects, at one k-point, corrected for their size, and set against HSE06's band edges", "program": "VASP 6.6.1, with our DFT code for the band edges and the permittivity, and pydefect 0.10.1 for the correction", "known_error": "Where two crystals' limits differed by 0.75 eV or more, the one with the lower value had reached the higher measured carrier density in 26 of 26 p-type pairs, mostly against three oxides, and 36 of 47 n-type ones, and in wide gaps the limits can be too hopeful by 0.7 eV or more."}, "notes": ["The limits are from vacancies of In, Al and N; interstitial In, Al and N; the antisites N on Al, N on In, Al on N, In on N and In on Al. Net charges are in brackets, with any spin. With its electrons paired, each is taken at its usual charges, or, if it has none, at growing charges of both signs, up to one that is too great for it, and beyond 4 only as far as its ions' full charges lead. Unpaired electrons are tried where one of those states has a level for them. A listed state needn't be the defect's stable one anywhere in the gap, and at a high charge may include carriers that the host traps beside it. The supercell has 72 atoms, and its images lie 10.2 Å apart. There, at one mean-value k-point, away from Γ, VASP relaxed 123 defect structures with PBEsol, and then, with r²SCAN, each defect's best at each charge that it held. A relaxation stops, often at its first step in the second functional, once it is predicted to gain under 4 meV more in the first or 8 meV in the second, and that gain is counted. One that runs out of steps may have up to 50 meV left. The size correction (after Kumagai and Oba) uses a static permittivity of 10.5 to 12.1 by axis.", "A limit is the Fermi level at which the first of these native defects costs nothing, and says nothing of whether a dopant dissolves or is shallow.", "The remaining notes are on the crystal's structure and ground state.", "The gap in r²SCAN is typically 20 to 30% too narrow, by our tests."], "caution": "Some of these results are doubtful; see the notes after them.", "values": {"host_band_gap_eV": 2.06, "p_type_limit_above_valence_band_eV": 0.25, "n_type_limit_below_conduction_band_eV": -1.83, "growth_for_these_limits": "the one that needs the least gas"}, "structure": {"cell": {"a": 10.206, "b": 5.874, "c": 5.442}, "sites": [["In", "8b", 0.1619, 0.1736, 0], ["Al", "4a", 0, 0.341, 0.4976], ["N", "4a", 0, 0.3681, 0.1487], ["N", "8b", 0.1512, 0.1817, 0.601]], "relaxed_in": "r²SCAN", "starting_structure": "a calculated one from the Alexandria database"}, "ground_state": {"method": "r²SCAN", "program": "our DFT code", "energy_above_hull_meV_per_atom": 12, "magnetic_order": "none"}, "notes_on_the_results": {"notes": ["Aligned by the mean electrostatic potential, HSE06's valence-band top lies 0.55 eV below r²SCAN's, and its conduction-band bottom 0.13 eV above r²SCAN's, whose gap is 1.38 eV with the supercell's settings. The chemical potentials are bounded by the crystal's competing phases, calculated in our DFT code with r²SCAN at 0 K, and by N₂ at 1000 K and 1 bar, with free energies from CODATA and the NIST-JANAF tables. Any lower form of its own formula is ignored. These energies put the crystal 12 meV per atom above its competing phases of other formulas, which is within the functional's error, so it is taken as level with them, which narrows the chemical potentials' range or fixes them.", "p-type limit: 0.25 eV, counted from the valence-band top into the gap. With the Fermi level there, the N vacancy (3+) costs nothing. By HSE06's edges that is too near the edge to tell whether p-type doping is hindered. This is with chemical potentials, counted from the elements at 0 K, of 0.00 eV for In, −3.06 eV for Al and −0.20 eV for N, in equilibrium with elemental In, solid AlN from the Materials Project and solid InN from the Materials Project. By these energies the crystal can't form from N₂ at 1000 K and 1 bar (−1.03 eV for N), so the growth that needs the least of that gas is taken, whether or not it is the best. For p-type doping it is usually the worst.", "In that growth, with the Fermi level at the valence-band top, the formation energies, in the order in which the donors would pin it, are −0.76 eV for the N vacancy (3+), −0.42 eV for the N vacancy (2+, spin 1/2), 0.04 eV for In on N (4+), 0.02 eV for the N vacancy (+), 0.23 eV for interstitial Al (3+), 0.81 eV for interstitial In (3+), 1.16 eV for Al on N (4+), 1.53 eV for Al on N (5+, spin 1/2), 1.99 eV for Al on N (6+), 2.48 eV for In on N (6+), 1.38 eV for In on N (3+, spin 1/2), 1.81 eV for interstitial N (3+), 1.68 eV for interstitial N (2+, spin 1/2), 2.80 eV for Al on N (3+, spin 1/2), 4.13 eV for N on In (3+, spin 1/2), 2.85 eV for interstitial In (2+, spin 1/2), 3.08 eV for In on N (2+), 4.07 eV for N on Al (2+), 2.18 eV for interstitial N (+, spin 1), 4.68 eV for N on In (2+), 4.69 eV for Al on N (2+), 4.57 eV for interstitial In (+), 6.03 eV for N on In (+, spin 1/2) and 6.31 eV for N on Al (+, spin 1/2). Where a defect costs more at a greater charge, by these energies it never takes that charge with the Fermi level in the gap. Around the N vacancy (3+), its nearest Al (at first 1.89 Å away) moves about 0.45 Å outwards, and its 3 nearest In (at first 2.17 Å away) move about 0.35 Å outwards.", "n-type limit: −1.83 eV, counted from the conduction-band bottom into the gap, and so inside the band. Only with the Fermi level there would the In vacancy (3−) cost nothing. This is in the same growth.", "In that growth, with the Fermi level at the conduction-band bottom, the formation energies, in the order in which the acceptors would pin it, are 5.50 eV for the In vacancy (3−), 6.90 eV for the Al vacancy (3−), 5.39 eV for the In vacancy (2−, spin 1/2), 10.96 eV for N on In (4−), 8.26 eV for interstitial N (3−), 9.06 eV for N on In (3−, spin 1/2), 6.44 eV for the Al vacancy (2−, spin 1/2), 7.07 eV for interstitial N (2−, spin 1/2), 3.77 eV for the N vacancy (−), 8.70 eV for In on N (2−), 8.73 eV for N on In (2−), 4.47 eV for interstitial N (−), 9.25 eV for N on Al (2−), 11.03 eV for Al on N (2−), 7.51 eV for In on N (−, spin 1/2), 7.68 eV for N on In (−, spin 1/2), 8.09 eV for N on Al (−, spin 1/2) and 9.93 eV for Al on N (−, spin 1/2). Where a defect costs more at a greater charge, by these energies it never takes that charge with the Fermi level in the gap. Around the In vacancy (3−), its 4 nearest N (at first 2.17 Å away) move by 0.1 to 0.5 Å outwards.", "N on Al (4+), N on Al (3+), N on In (4+) and In on N (5+) are left out, since each doesn't hold that charge here, and takes electrons from the valence band or from distant atoms. The N vacancy (3−), the N vacancy (2−), N on Al (4−), N on Al (3−), N on In (6−), N on In (5−), Al on N (4−), Al on N (3−), In on N (4−), In on N (3−), In on Al (2−) and In on Al (−) are left out, since each doesn't hold that charge here, and gives electrons to the conduction band or to distant atoms. Whether a defect holds a charge was tested only in PBEsol or r²SCAN, so a state that is left out might be held with the Fermi level between r²SCAN's band edge and HSE06's. Both limits lie beyond r²SCAN's own band edges, so such a state could pin the Fermi level sooner. A hole or an electron in a wide orbital that is made of a band's own states is taken to move with that band's edge from r²SCAN to HSE06. The formation energies above include that change, which is 0.13 eV for interstitial In (2+, spin 1/2), 0.13 eV for N on Al (+, spin 1/2), 0.26 eV for the N vacancy (−), 0.26 eV for N on Al (2−), 0.13 eV for N on Al (−, spin 1/2) and 0.26 eV for N on In (2−). Far inside a band, a charge state that wasn't calculated can form first. So may one that the defect doesn't hold at the band's edge. Such a limit can therefore be too hopeful, by up to about 1 eV."]}, "run_times": {"this_property": ["Our DFT code, r²SCAN single point (12 atoms, 72 k-points): 8 s on 4 vCPUs (Intel Xeon Platinum 8259CL).", "Our DFT code, HSE06 single point with band energies (12 atoms, 90 k-points, bands at 1 k-point): 50 s on 16 vCPUs (AMD EPYC).", "Our DFT code, r²SCAN single point with band energies (12 atoms, 150 k-points, bands at 4 k-points): 12 s on 4 vCPUs (AMD EPYC).", "Our DFT code, r²SCAN DFPT Γ-point phonons, permittivity and Born charges with their ground state (12 atoms, 144 k-points, 576-point k-mesh for the density and further k-points of its own for the field's response): 8.1 min on 4 vCPUs (Intel Xeon 6975P-C).", "pydefect, finite-size charge corrections, 167 runs: 2 to 6 s each on 4 vCPUs, summing to 8.3 min.", "Its runs, timed or not, include those on the perfect crystal, and any on an element, but not those behind its hull of competing phases."]}}